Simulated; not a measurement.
{"formula": "PBr5", "space_group": "Pbcm", "property": "Bader charges", "method": {"name": "r²SCAN+rVV10, with Bader's analysis of the density", "program": "our DFT code", "known_error": "In our tests on over 100 crystals, our DFT code's and VASP's mean charges of an element differed by 0.01 e in the median, and by about 0.3 e at most, in perchlorates, where our DFT code's match a calculation with all the electrons."}, "notes": ["Sites are numbered by element in the order of the structure's list, and are given only where an element's atoms differ by 0.05 e or more.", "A Bader charge is not an oxidation state: in a salt it's usually smaller, and in an alloy it also counts how the atoms share the space.", "Our own script averages the atoms' charges, and gives any maximum of the density on a bond between two like atoms of a non-metal or metalloid to those atoms.", "The remaining notes are on the crystal's structure and ground state.", "The gap of a halide in r²SCAN+rVV10 is typically 25 to 35% too narrow, by our tests."], "caution": "The crystal's structure or ground state is in some doubt; see the notes after the results.", "structure": {"cell": {"a": 5.62, "b": 17.189, "c": 8.105}, "sites": [["P", "4d", 0.0319, 0.1365, 0.25], ["Br", "4d", 0.1656, 0.7464, 0.25], ["Br", "4d", 0.2152, 0.5398, 0.25], ["Br", "4d", 0.3914, 0.9076, 0.25], ["Br", "8e", 0.2595, 0.1289, 0.0324]], "relaxed_in": "r²SCAN+rVV10", "starting_structure": "a calculated one from the Open Quantum Materials Database"}, "values": {"mean_charges_e": {"P": 1.09, "Br": -0.22}, "charges_of_unlike_sites_e": {"Br1": -0.15, "Br2": -0.15, "Br3": -0.5, "Br4": -0.14}, "mean_basin_volumes_Å3": {"P": 13.3, "Br": 36.3}}, "ground_state": {"method": "r²SCAN+rVV10", "program": "our DFT code", "energy_above_hull_meV_per_atom": 0, "magnetic_order": "none"}, "notes_on_the_results": {"notes": ["The remaining notes are on the crystal's structure and ground state.", "The crystal's relaxation moved far from the starting structure.", "Learned potentials relaxed some other structures of this formula and put them higher, and DFT didn't calculate them, so one may still be lower."]}, "run_times": {"this_property": ["Our DFT code, r²SCAN+rVV10 single point with Bader charges (24 atoms, 60 k-points): 21 s on 16 vCPUs (Intel Xeon)."]}}